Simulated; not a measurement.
{"material": "RuAl(110) on TeO₂(100) (paratellurite structure)", "family": "metal films on ceramics with which they would react", "design": {"metal": "RuAl(110)", "substrate": "TeO2(100)"}, "interface": "RuAl(110) on TeO₂(100) (paratellurite structure)", "metal_structure": "caesium chloride", "model": "A clean film on a clean face, at 0 K. It is strained to a common cell with at least six of its atoms to a layer, and never to a smaller one or a multiple of that, even where the two lattices match, so it usually meets the face at many different sites. The work of adhesion is the work to part them, or twice the metal's surface energy if that is less. The contact angle follows from it by the Young–Dupré equation.", "method": "r²SCAN+rVV10 with PAW at 450 eV, in the DFT code. The learned potential PET-MAD searched for the face's reconstruction and the film's placing, and DFT relaxed the lowest that it found, with the ceramic's lower half held and the film's outer layers rigid. There is no dipole correction. Each material's crystal and surface energy, and an insulator's band edges, were calculated once beforehand, and aren't among this design's timed runs.", "check_against_measurements": {"summary": "This method failed its check. On 45 pairs that would react, changes in the work of adhesion were 1.3 J/m² from those of liquid drops, mostly read at second hand, where 0.45 was allowed and predicting none gives 0.94. Under half of the large changes had the right sign. The drops' works were divided by 0.78, for temperature. A real drop lies on the products of its reaction, while this film lies on the unreacted crystal. The angle was not scored, and the height and any barrier are unchecked.", "properties": {}}, "known_limit": "The work to part is the strained film's, while the metal's surface energy is the unstrained one. The contact angle, the cap on the work of adhesion and any interface energy therefore mix the two, and may be biased where the strain changes the film's area by over 5%, as it does in this cell. The size of that bias wasn't calculated.", "warnings": ["The film is perfectly ordered, and none of its elements is let gather at a face. Its contact angle is only formal."], "caution": "Some of these results are doubtful; see the notes after them.", "work_of_adhesion_J_per_m2": 1.43, "work_to_part_J_per_m2": 1.43, "work_to_part_before_sides_relax_J_per_m2": 3.21, "work_to_part_by_PET_MAD_J_per_m2": 1.03, "given_back_as_sides_relax_J_per_m2": {"film": 0.16, "ceramic": 1.62}, "contact_angle_degrees": 118, "metal_surface_energy_J_per_m2": 2.7, "ceramic_surface_energy_mean_of_both_faces_J_per_m2": 0.66, "first_layer_above_highest_ceramic_atom_angstrom": 1.15, "first_layer_to_nearest_ceramic_atom": {"Al–Te": {"least_angstrom": 2.79, "mean_angstrom": 3.3, "film_atoms": 11, "film_atoms_near_the_least": 4, "near_means_within_angstrom": 0.35}, "Al–O": {"least_angstrom": 1.79, "mean_angstrom": 2.72, "film_atoms": 11, "film_atoms_near_the_least": 5, "near_means_within_angstrom": 0.35}, "Ru–Te": {"least_angstrom": 2.38, "mean_angstrom": 3.13, "film_atoms": 11, "film_atoms_near_the_least": 5, "near_means_within_angstrom": 0.35}, "Ru–O": {"least_angstrom": 2.1, "mean_angstrom": 2.85, "film_atoms": 11, "film_atoms_near_the_least": 4, "near_means_within_angstrom": 0.35}}, "in_the_top_angstrom_of_a_cell_of_the_bare_face": "1 Te and 3 O", "area_angstrom2": 146.1, "film_principal_strains": [0.0515, 0.0079], "angle_as_laid_between_film_shortest_in_plane_bond_and_face_shortest_repeat_degrees": 41.5, "k_mesh": [3, 2, 1], "electron_barrier_with_HSE06_edges_eV": 1.89, "ceramic_HSE06_gap_on_its_mesh_eV": 4.25, "barrier_range_over_the_middle_atoms_eV": 1.47, "barrier_definition": "The bulk's HSE06 conduction edge, lined up on the electrostatic potential at the slab's middle atoms, less the slab's r²SCAN+rVV10 Fermi level. The range is the span of those atoms' line-ups. That span is between single sites of a thin, relaxed slab, and isn't the mean's error. In 173 test designs the innermost atoms alone moved the mean by at most about 0.25 eV.", "bulk_HSE06_and_r2SCAN_edges_seconds_on_16_CPUs": 32, "crystals": ["TeO₂ is indexed in P41212, with a = 4.788 Å, c = 7.630 Å, as DFT relaxed it. It started from the Crystallography Open Database's entry 1530871, which PET-MAD relaxed first.", "RuAl is indexed in Pm-3m, with a = 2.977 Å, as DFT relaxed it. It started from the Crystallography Open Database's entry 1527371, which PET-MAD relaxed first."], "structure_relaxed_by_PET_MAD": {"cell_angstrom": [[4.788, 7.63, 0.0], [-14.363, 7.63, 0.0], [0.0, 0.0, 28.588]], "elements": ["Te", "Te", "Te", "Te", "O", "O", "O", "O", "O", "O", "O", "O", "O", "O", "O", "O", "O", "O", "O", "O", "Te", "Te", "Te", "Te", "Te", "Te", "Te", "Te", "O", "O", "O", "O", "O", "O", "O", "O", "O", "O", "O", "O", "O", "O", "O", "O", "Te", "Te", "Te", "Te", "Te", "Te", "Te", "Te", "O", "O", "O", "O", "O", "O", "O", "O", "O", "O", "O", "O", "O", "O", "O", "O", "Te", "Te", "Te", "Te", "Te", "Te", "Te", "Te", "O", "O", "O", "O", "O", "O", "O", "O", "O", "O", "O", "O", "O", "O", "O", "O", "Te", "Te", "Te", "Te", "Al", "Al", "Al", "Al", "Al", "Al", "Al", "Al", "Al", "Al", "Al", "Ru", "Ru", "Ru", "Ru", "Ru", "Ru", "Ru", "Ru", "Ru", "Ru", "Ru", "Al", "Al", "Al", "Al", "Al", "Al", "Al", "Al", "Al", "Al", "Al", "Ru", "Ru", "Ru", "Ru", "Ru", "Ru", "Ru", "Ru", "Ru", "Ru", "Ru", "Al", "Al", "Al", "Al", "Al", "Al", "Al", "Al", "Al", "Al", "Al", "Ru", "Ru", "Ru", "Ru", "Ru", "Ru", "Ru", "Ru", "Ru", "Ru", "Ru", "Al", "Al", "Al", "Al", "Al", "Al", "Al", "Al", "Al", "Al", "Al", "Ru", "Ru", "Ru", "Ru", "Ru", "Ru", "Ru", "Ru", "Ru", "Ru", "Ru"], "positions_angstrom": [[-7.308, 13.245, 5.5], [-7.308, 5.615, 5.5], [2.268, 5.615, 5.5], [-2.52, 5.615, 5.5], [-8.778, 12.123, 5.656], [-3.99, 12.123, 5.656], [0.797, 4.493, 5.656], [-3.99, 4.493, 5.656], [-5.55, 9.897, 6.436], [-0.762, 9.897, 6.436], [-10.338, 9.897, 6.436], [-0.762, 2.267, 6.436], [-12.727, 7.189, 6.24], [-7.94, 7.189, 6.24], [1.636, 7.189, 6.24], [-3.152, 7.189, 6.24], [-6.291, 12.727, 7.035], [-6.291, 5.097, 7.035], [-11.079, 12.727, 7.035], [-1.504, 5.097, 7.035], [-4.956, 11.277, 7.432], [-4.956, 3.647, 7.432], [-9.743, 11.277, 7.432], [-0.168, 3.647, 7.432], [-9.478, 7.7, 7.74], [-4.69, 7.7, 7.74], [-14.266, 7.7, 7.74], [0.097, 7.7, 7.74], [-8.326, 9.084, 8.291], [-3.539, 9.084, 8.291], [-13.114, 9.084, 8.291], [1.249, 9.084, 8.291], [-6.445, 10.963, 8.88], [-1.657, 10.963, 8.88], [-11.232, 10.963, 8.88], [-1.657, 3.333, 8.88], [-8.85, 13.876, 8.774], [-8.85, 6.246, 8.774], [0.726, 6.246, 8.774], [-4.062, 6.246, 8.774], [-5.94, 8.119, 9.389], [-1.153, 8.119, 9.389], [-10.728, 8.119, 9.389], [3.635, 8.119, 9.389], [-7.066, 9.538, 9.929], [-2.279, 9.538, 9.929], [-11.854, 9.538, 9.929], [-2.279, 1.908, 9.929], [-7.25, 13.456, 10.072], [-7.294, 5.765, 10.232], [1.982, 5.668, 10.357], [-2.696, 5.758, 10.174], [-8.559, 12.093, 10.684], [-3.619, 11.941, 10.804], [0.83, 4.228, 10.648], [-3.659, 4.155, 10.563], [-5.422, 10.013, 11.232], [-0.717, 9.92, 11.317], [-10.289, 9.998, 11.261], [-0.78, 2.359, 11.341], [-12.596, 7.282, 11.135], [-7.721, 7.192, 11.35], [1.237, 6.896, 11.682], [-3.334, 6.845, 11.498], [-5.942, 13.075, 11.613], [-5.994, 5.159, 11.88], [-11.176, 12.579, 11.937], [-0.93, 5.238, 12.507], [-5.089, 11.538, 12.284], [-4.831, 3.75, 12.299], [-9.626, 11.51, 12.241], [-0.004, 3.567, 12.568], [-8.553, 7.079, 13.605], [-4.7, 7.425, 13.509], [-9.664, 14.928, 12.208], [-0.113, 7.14, 13.155], [-8.27, 8.938, 13.747], [-3.184, 8.719, 13.198], [-13.582, 8.708, 13.24], [0.944, 8.88, 13.552], [-6.918, 11.243, 13.149], [-1.285, 10.868, 13.912], [-11.403, 9.699, 14.933], [-1.566, 2.988, 13.795], [-8.955, 13.5, 13.181], [-7.106, 6.502, 14.716], [0.578, 6.35, 14.771], [-3.9, 6.118, 14.605], [-5.122, 8.566, 15.003], [-1.424, 8.254, 15.25], [-9.963, 6.869, 14.961], [-1.532, -0.172, 13.623], [-7.662, 10.718, 14.899], [-2.577, 9.783, 14.726], [-12.158, 7.937, 14.505], [-2.192, 1.333, 14.543], [-3.382, 16.536, 17.063], [-4.283, 12.498, 17.003], [-0.356, 15.92, 16.772], [-6.432, 17.367, 16.745], [-7.302, 13.181, 17.0], [-9.466, 17.949, 16.956], [-10.357, 13.847, 16.883], [-12.553, 18.73, 16.993], [-8.622, 22.123, 16.607], [-15.531, 19.457, 16.988], [-11.615, 22.738, 16.825], [-1.446, 18.421, 16.937], [-2.346, 14.142, 16.773], [-3.192, 10.251, 17.028], [-4.418, 19.1, 16.826], [-5.279, 14.835, 16.91], [-7.519, 19.746, 16.886], [-8.371, 15.487, 16.853], [-10.514, 20.318, 16.813], [-11.48, 16.28, 16.914], [-13.594, 21.066, 16.653], [-14.539, 17.089, 16.837], [-2.974, 18.702, 18.949], [-3.789, 14.549, 18.961], [0.079, 18.012, 19.026], [-6.02, 19.412, 18.906], [-6.878, 15.257, 18.943], [-9.051, 20.096, 18.888], [-9.921, 15.927, 18.976], [-12.075, 20.802, 18.86], [-13.027, 16.644, 18.922], [-0.726, 13.87, 18.853], [-15.955, 17.295, 18.938], [-1.817, 16.245, 18.92], [-2.707, 12.168, 18.995], [-13.167, 23.207, 18.818], [-4.951, 16.99, 18.909], [-5.788, 12.835, 18.983], [-7.932, 17.649, 18.905], [-8.845, 13.5, 18.962], [-11.004, 18.368, 18.965], [-7.116, 21.837, 18.899], [-14.034, 19.096, 18.974], [-10.113, 22.504, 18.832], [-3.384, 16.634, 20.983], [-4.255, 12.473, 20.983], [-0.338, 15.941, 20.983], [-6.431, 17.328, 20.983], [-7.301, 13.166, 20.983], [-9.478, 18.022, 20.983], [-10.348, 13.86, 20.983], [-12.524, 18.715, 20.983], [-8.607, 22.184, 20.983], [-15.571, 19.409, 20.983], [-11.654, 22.877, 20.983], [-1.426, 18.369, 20.983], [-2.296, 14.207, 20.983], [-3.166, 10.045, 20.983], [-4.472, 19.062, 20.983], [-5.343, 14.9, 20.983], [-7.519, 19.756, 20.983], [-8.389, 15.594, 20.983], [-10.566, 20.45, 20.983], [-11.436, 16.288, 20.983], [-13.612, 21.143, 20.983], [-14.483, 16.981, 20.983], [-2.949, 18.715, 23.088], [-3.819, 14.554, 23.088], [0.098, 18.022, 23.088], [-5.996, 19.409, 23.088], [-6.866, 15.247, 23.088], [-9.042, 20.103, 23.088], [-9.913, 15.941, 23.088], [-12.089, 20.796, 23.088], [-12.959, 16.634, 23.088], [-0.773, 13.86, 23.088], [-16.006, 17.328, 23.088], [-1.861, 16.288, 23.088], [-2.731, 12.126, 23.088], [-13.177, 23.224, 23.088], [-4.908, 16.981, 23.088], [-5.778, 12.82, 23.088], [-7.954, 17.675, 23.088], [-8.825, 13.513, 23.088], [-11.001, 18.369, 23.088], [-7.084, 21.837, 23.088], [-14.048, 19.062, 23.088], [-10.13, 22.53, 23.088]]}, "structure_relaxed_by_DFT": {"cell_angstrom": [[4.788, 7.63, 0.0], [-14.363, 7.63, 0.0], [0.0, 0.0, 28.588]], "elements": ["Te", "Te", "Te", "Te", "O", "O", "O", "O", "O", "O", "O", "O", "O", "O", "O", "O", "O", "O", "O", "O", "Te", "Te", "Te", "Te", "Te", "Te", "Te", "Te", "O", "O", "O", "O", "O", "O", "O", "O", "O", "O", "O", "O", "O", "O", "O", "O", "Te", "Te", "Te", "Te", "Te", "Te", "Te", "Te", "O", "O", "O", "O", "O", "O", "O", "O", "O", "O", "O", "O", "O", "O", "O", "O", "Te", "Te", "Te", "Te", "Te", "Te", "Te", "Te", "O", "O", "O", "O", "O", "O", "O", "O", "O", "O", "O", "O", "O", "O", "O", "O", "Te", "Te", "Te", "Te", "Al", "Al", "Al", "Al", "Al", "Al", "Al", "Al", "Al", "Al", "Al", "Ru", "Ru", "Ru", "Ru", "Ru", "Ru", "Ru", "Ru", "Ru", "Ru", "Ru", "Al", "Al", "Al", "Al", "Al", "Al", "Al", "Al", "Al", "Al", "Al", "Ru", "Ru", "Ru", "Ru", "Ru", "Ru", "Ru", "Ru", "Ru", "Ru", "Ru", "Al", "Al", "Al", "Al", "Al", "Al", "Al", "Al", "Al", "Al", "Al", "Ru", "Ru", "Ru", "Ru", "Ru", "Ru", "Ru", "Ru", "Ru", "Ru", "Ru", "Al", "Al", "Al", "Al", "Al", "Al", "Al", "Al", "Al", "Al", "Al", "Ru", "Ru", "Ru", "Ru", "Ru", "Ru", "Ru", "Ru", "Ru", "Ru", "Ru"], "positions_angstrom": [[-7.308, 13.245, 5.5], [-7.308, 5.615, 5.5], [2.268, 5.615, 5.5], [-2.52, 5.615, 5.5], [-8.778, 12.123, 5.656], [-3.99, 12.123, 5.656], [0.797, 4.493, 5.656], [-3.99, 4.493, 5.656], [-5.55, 9.897, 6.436], [-0.762, 9.897, 6.436], [-10.338, 9.897, 6.436], [-0.762, 2.267, 6.436], [-12.727, 7.189, 6.24], [-7.94, 7.189, 6.24], [1.636, 7.189, 6.24], [-3.152, 7.189, 6.24], [-6.291, 12.727, 7.035], [-6.291, 5.097, 7.035], [-11.079, 12.727, 7.035], [-1.504, 5.097, 7.035], [-4.956, 11.277, 7.432], [-4.956, 3.647, 7.432], [-9.743, 11.277, 7.432], [-0.168, 3.647, 7.432], [-9.478, 7.7, 7.74], [-4.69, 7.7, 7.74], [-14.266, 7.7, 7.74], [0.097, 7.7, 7.74], [-8.326, 9.084, 8.291], [-3.539, 9.084, 8.291], [-13.114, 9.084, 8.291], [1.249, 9.084, 8.291], [-6.445, 10.963, 8.88], [-1.657, 10.963, 8.88], [-11.232, 10.963, 8.88], [-1.657, 3.333, 8.88], [-8.85, 13.876, 8.774], [-8.85, 6.246, 8.774], [0.726, 6.246, 8.774], [-4.062, 6.246, 8.774], [-5.94, 8.119, 9.389], [-1.153, 8.119, 9.389], [-10.728, 8.119, 9.389], [3.635, 8.119, 9.389], [-7.066, 9.538, 9.929], [-2.279, 9.538, 9.929], [-11.854, 9.538, 9.929], [-2.279, 1.908, 9.929], [-7.187, 13.425, 9.983], [-7.275, 5.653, 10.19], [2.061, 5.621, 10.26], [-2.641, 5.754, 10.124], [-8.444, 12.03, 10.634], [-3.535, 11.805, 10.695], [0.896, 4.195, 10.568], [-3.572, 4.158, 10.616], [-5.521, 10.047, 11.277], [-0.664, 9.931, 11.226], [-10.288, 10.004, 11.208], [-0.761, 2.37, 11.291], [-12.499, 7.214, 11.088], [-7.848, 6.988, 11.425], [1.319, 6.858, 11.57], [-3.215, 6.894, 11.402], [-5.745, 13.085, 11.38], [-5.928, 5.155, 11.71], [-11.16, 12.553, 11.838], [-0.852, 5.253, 12.384], [-5.061, 11.573, 12.252], [-4.84, 3.732, 12.271], [-9.601, 11.531, 12.164], [0.066, 3.56, 12.482], [-8.457, 7.377, 13.339], [-4.968, 7.439, 13.382], [-9.533, 14.986, 12.12], [-0.084, 7.142, 12.927], [-7.838, 9.078, 13.069], [-3.346, 8.805, 13.075], [-13.38, 8.725, 13.045], [1.022, 8.946, 13.296], [-6.808, 11.7, 13.187], [-1.52, 10.912, 13.682], [-11.354, 9.732, 14.778], [-1.457, 3.023, 13.744], [-8.974, 13.481, 13.077], [-6.952, 6.534, 14.191], [0.601, 6.419, 14.546], [-4.069, 6.175, 14.419], [-5.349, 8.611, 14.816], [-1.446, 8.266, 15.067], [-8.671, 7.961, 15.531], [-1.421, -0.068, 13.521], [-7.701, 10.948, 14.78], [-2.671, 9.739, 14.561], [-12.006, 7.877, 14.592], [-2.204, 1.376, 14.387], [-3.535, 16.783, 16.819], [-4.409, 12.515, 16.765], [-0.463, 16.022, 16.586], [-6.539, 17.491, 16.578], [-7.469, 13.229, 16.793], [-9.623, 17.987, 16.751], [-10.496, 13.97, 16.651], [-12.751, 18.77, 16.774], [-8.756, 22.185, 16.361], [-15.701, 19.488, 16.737], [-11.786, 22.793, 16.636], [-1.565, 18.489, 16.828], [-2.531, 14.179, 16.432], [-3.336, 10.254, 16.812], [-4.609, 19.232, 16.646], [-5.51, 14.84, 16.626], [-7.67, 19.817, 16.756], [-8.494, 15.595, 16.758], [-10.692, 20.369, 16.695], [-11.646, 16.331, 16.748], [-13.764, 21.128, 16.52], [-14.684, 17.095, 16.673], [-3.158, 18.772, 18.775], [-3.957, 14.591, 18.75], [-0.034, 18.044, 18.848], [-6.144, 19.465, 18.753], [-6.979, 15.286, 18.75], [-9.202, 20.149, 18.747], [-10.099, 15.996, 18.802], [-12.267, 20.856, 18.692], [-13.173, 16.722, 18.761], [-0.922, 13.922, 18.621], [-16.118, 17.354, 18.753], [-1.993, 16.292, 18.669], [-2.862, 12.209, 18.752], [-13.325, 23.246, 18.656], [-5.092, 17.03, 18.681], [-5.945, 12.868, 18.753], [-8.08, 17.723, 18.696], [-8.999, 13.561, 18.754], [-11.158, 18.455, 18.736], [-7.273, 21.875, 18.667], [-14.213, 19.144, 18.76], [-10.256, 22.55, 18.628], [-3.542, 16.678, 20.776], [-4.412, 12.516, 20.776], [-0.495, 15.984, 20.776], [-6.588, 17.372, 20.776], [-7.459, 13.21, 20.776], [-9.635, 18.065, 20.776], [-10.506, 13.903, 20.776], [-12.682, 18.759, 20.776], [-8.764, 22.227, 20.776], [-15.728, 19.452, 20.776], [-11.811, 22.921, 20.776], [-1.583, 18.412, 20.776], [-2.454, 14.25, 20.776], [-3.324, 10.088, 20.776], [-4.63, 19.106, 20.776], [-5.5, 14.944, 20.776], [-7.676, 19.799, 20.776], [-8.547, 15.637, 20.776], [-10.723, 20.493, 20.776], [-11.594, 16.331, 20.776], [-13.77, 21.186, 20.776], [-14.64, 17.025, 20.776], [-3.106, 18.759, 22.881], [-3.977, 14.597, 22.881], [-0.06, 18.065, 22.881], [-6.153, 19.452, 22.881], [-7.024, 15.291, 22.881], [-9.2, 20.146, 22.881], [-10.07, 15.984, 22.881], [-12.246, 20.84, 22.881], [-13.117, 16.678, 22.881], [-0.93, 13.903, 22.881], [-16.164, 17.372, 22.881], [-2.018, 16.331, 22.882], [-2.889, 12.169, 22.882], [-13.334, 23.267, 22.882], [-5.065, 17.025, 22.882], [-5.935, 12.863, 22.882], [-8.112, 17.718, 22.882], [-8.982, 13.556, 22.882], [-11.158, 18.412, 22.882], [-7.241, 21.88, 22.882], [-14.205, 19.106, 22.882], [-10.288, 22.574, 22.882]]}, "notes_on_the_results": {"warnings": ["The ceramic's top, from which the height is taken, is at its highest O, and 0.99 Å above the bare face's. Of the atoms in its outer 1 Å, 7 of 12 O have risen by 0.45 to 1.17 Å, 1 of 4 Te has risen by 0.24 Å, 5 of 12 O have sunk by 0.10 to 0.84 Å and 1 of 4 Te has sunk by 0.16 Å. The rest have kept their heights within 0.1 Å.", "The ceramic itself would cleave for less than the work of adhesion, at 1.31 J/m².", "By PET-MAD's energies of known phases, these two would react, by 1.17 eV an atom. This is their contact before any new phase has grown."]}, "run_times": ["search of a film's placings with PET-MAD (184 atoms): 403 s on 16 vCPUs (Intel Xeon).", "r²SCAN+rVV10 relaxation of a slab, 7 runs (88 to 184 atoms): 95 to 4,826 s each on 16 vCPUs (Intel Xeon).", "r²SCAN+rVV10 levels of a slab (184 atoms): 366 s on 16 vCPUs (AMD EPYC)."]}